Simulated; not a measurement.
{"formula": "Sr6Nb2O11", "space_group": "P1", "property": "Bader charges", "method": {"name": "r²SCAN, with Bader's analysis of the density", "program": "our DFT code", "known_error": "In our tests on over 100 crystals, our DFT code's and VASP's mean charges of an element differed by 0.01 e in the median, and by about 0.3 e at most, in perchlorates, where our DFT code's match a calculation with all the electrons."}, "notes": ["Sites are numbered by element in the order of the structure's list, and are given only where an element's atoms differ by 0.05 e or more.", "A Bader charge is not an oxidation state: in a salt it's usually smaller, and in an alloy it also counts how the atoms share the space.", "Our own script averages the atoms' charges, and gives any maximum of the density on a bond between two like atoms of a non-metal or metalloid to those atoms.", "The remaining notes are on the crystal's structure and ground state.", "In a wide-gap oxide of Ti, V, Nb, Ta, Mo or W, the gap in r²SCAN is typically 0 to 15% below the measured edge of absorption, by our tests."], "structure": {"cell": {"a": 5.952, "b": 5.962, "c": 19.284, "alpha": 81.7, "beta": 82.42, "gamma": 60.09}, "sites": [["Sr", "1a", 0, 0, 0], ["Sr", "1a", 0.0257, 0.081, 0.8166], ["Sr", "1a", 0.177, 0.2625, 0.402], ["Sr", "1a", 0.2273, 0.3586, 0.2186], ["Sr", "1a", 0.3091, 0.3161, 0.0301], ["Sr", "1a", 0.3882, 0.4441, 0.689], ["Sr", "1a", 0.4734, 0.5877, 0.5004], ["Sr", "1a", 0.5252, 0.6342, 0.3178], ["Sr", "1a", 0.6641, 0.7178, 0.9011], ["Sr", "1a", 0.6924, 0.7954, 0.7183], ["Sr", "1a", 0.8271, 0.8905, 0.5292], ["Sr", "1a", 0.8774, 0.0428, 0.1888], ["Nb", "1a", 0.0281, 0.2454, 0.6093], ["Nb", "1a", 0.342, 0.3997, 0.8596], ["Nb", "1a", 0.6742, 0.6796, 0.1093], ["Nb", "1a", 0.8483, 0.9568, 0.359], ["O", "1a", 0.0065, 0.6797, 0.1093], ["O", "1a", 0.0528, 0.5182, 0.7954], ["O", "1a", 0.0836, 0.0691, 0.2964], ["O", "1a", 0.0968, 0.6719, 0.9236], ["O", "1a", 0.1479, 0.7031, 0.4167], ["O", "1a", 0.1601, 0.0632, 0.529], ["O", "1a", 0.1831, 0.4761, 0.5817], ["O", "1a", 0.2153, 0.1081, 0.6901], ["O", "1a", 0.2337, 0.1548, 0.9126], ["O", "1a", 0.4443, 0.6453, 0.802], ["O", "1a", 0.4863, 0.8041, 0.0288], ["O", "1a", 0.5194, 0.0392, 0.1369], ["O", "1a", 0.5411, 0.5553, 0.1898], ["O", "1a", 0.5443, 0.2005, 0.3047], ["O", "1a", 0.5903, 0.1199, 0.7984], ["O", "1a", 0.6244, 0.8425, 0.422], ["O", "1a", 0.6283, 0.2911, 0.9244], ["O", "1a", 0.6967, 0.5777, 0.6097], ["O", "1a", 0.7522, 0.2404, 0.4214], ["O", "1a", 0.7976, 0.0904, 0.6361], ["O", "1a", 0.9023, 0.32, 0.0817], ["O", "1a", 0.9294, 0.6883, 0.2941]], "relaxed_in": "r²SCAN", "starting_structure": "a calculated one from the Alexandria database"}, "values": {"mean_charges_e": {"Sr": 1.6, "Nb": 2.77, "O": -1.38}, "charges_of_unlike_sites_e": {"Nb1": 2.72, "Nb2": 2.83, "Nb3": 2.72, "Nb4": 2.83, "O1": -1.37, "O2": -1.4, "O3": -1.41, "O4": -1.4, "O5": -1.4, "O6": -1.3, "O7": -1.39, "O8": -1.3, "O9": -1.38, "O10": -1.4, "O11": -1.3, "O12": -1.39, "O13": -1.3, "O14": -1.38, "O15": -1.39, "O16": -1.39, "O17": -1.41, "O18": -1.38, "O19": -1.4, "O20": -1.39, "O21": -1.39, "O22": -1.4}, "mean_basin_volumes_Å3": {"Sr": 16.9, "Nb": 9.6, "O": 15.6}}, "ground_state": {"method": "r²SCAN", "program": "our DFT code", "energy_above_hull_meV_per_atom": 0, "magnetic_order": "none"}, "run_times": {"this_property": ["Our DFT code, r²SCAN single point with Bader charges (38 atoms, 84 k-points): 62 s on 16 vCPUs (AMD EPYC)."]}}